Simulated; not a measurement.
{"formula": "Hf3Ru2Cu", "space_group": "P4/mmm", "property": "orbital make-up of the electronic states", "method": {"name": "r²SCAN, with Löwdin's projections of the states", "program": "our DFT code", "known_error": "In our tests on 61 crystals, our DFT code and VASP agreed within 0.05 eV on a centre and 1 point on a share nine times in ten, but another choice of orbitals often changes a share by 10 to 60% of itself, and typically moves a centre by 0.1 eV, or by 0.3 for an early metal's d and 0.7 for a metal's p."}, "notes": ["Our DFT code projects the states on free atoms' orbitals, made orthogonal by Löwdin's method, and our own script averages over energy, so counts and shares are approximate.", "A shell's centre is the mean energy of the middle 80% of its filled states, over all its element's atoms, and its marks are the means around their 10% and 90% points. Its count includes its share of the bonds, so a formally empty shell has one too.", "Energies are from the Fermi level, and states are counted down to −12 eV, or −17 for Hf 5d. A shell may have gaps between its marks, so its centre is a mean and needn't be a level. Weight in a distant band can pull a mark far out, and the centre too.", "Densities of states are of both spins, and are converged to about 5%, except beside narrow peaks and in dips. Those at the Fermi level are averaged over about 0.1 eV, so beside a steep edge they take in its tail.", "The rest of the states lies in shells that aren't named, such as most elements' outer s, or in no orbital, as between the atoms. Most metals' empty p shells aren't projected on, so their neighbours' counts and shares take in part of that weight.", "These states are calculated without spin–orbit coupling, which would split Hf 5d."], "structure": {"cell": {"a": 3.211, "c": 9.794}, "sites": [["Hf", "1a", 0, 0, 0], ["Hf", "2g", 0, 0, 0.3324], ["Ru", "2h", 0.5, 0.5, 0.1672], ["Cu", "1d", 0.5, 0.5, 0.5]], "relaxed_in": "r²SCAN", "starting_structure": "a calculated one from the Alexandria database"}, "values": {"filled_shells": {"Hf 5d": {"electrons_per_atom": 3.0, "centre_eV": -2.76, "lower_mark_eV": -4.7, "upper_mark_eV": -0.5}, "Ru 4d": {"electrons_per_atom": 7.4, "centre_eV": -2.82, "lower_mark_eV": -4.4, "upper_mark_eV": -1.5}, "Cu 3d": {"electrons_per_atom": 9.6, "centre_eV": -3.47, "lower_mark_eV": -4.2, "upper_mark_eV": -2.5}}, "states_at_the_fermi_level_per_eV_per_atom": 0.48, "mean_states_per_eV_per_atom_in_ranges_from_the_fermi_level": {"−1.5 to 0 eV": 0.5, "−0.3 to 0 eV": 0.5, "0 to 0.3 eV": 0.45, "0 to 1.5 eV": 0.68}, "shares_at_the_fermi_level_percent": {"Hf 5d": 62, "Ru 4d": 12, "Cu 3d": 6, "the rest": 20}, "states_at_the_fermi_level_per_eV_per_atom_of_its_element": {"Hf 5d": 0.59, "Ru 4d": 0.17, "Cu 3d": 0.18}}, "ground_state": {"method": "r²SCAN", "program": "our DFT code", "energy_above_hull_meV_per_atom": 34, "magnetic_order": "none"}, "notes_on_the_results": {"notes": ["Within 1.5 eV of the Fermi level the density of states, per eV and atom and averaged over about 0.1 eV, is highest (1.15) at the upper end of that range. Within 1.5 eV of the Fermi level it is lowest (0.25) at +0.40 eV."]}, "run_times": {"this_property": ["Our DFT code, r²SCAN single point with density of states (6 atoms, 484 k-points, 2,800-point k-mesh for the density of states): 49 s on 4 vCPUs (AMD EPYC)."]}}